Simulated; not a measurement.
{"formula": "CuMnAsO6", "space_group": "P-31c", "property": "orbital make-up of the electronic states", "method": {"name": "r²SCAN+U (U = 3 eV on Cu and 1.7 eV on Mn), with Löwdin's projections of the states", "program": "our DFT code", "known_error": "In our tests on eleven compounds of Cr to Ni, VASP's U, which acts on other orbitals than our DFT code's, gave the d states 1 to 9 points more of the valence edge, in one made the lowest empty state another band's, and moved the d states' centre up by up to 0.4 eV and the anion's p down by up to 0.6 in the five where those were compared, while another choice of orbitals often changes a share by 10 to 60% of itself."}, "notes": ["Our DFT code projects the states on free atoms' orbitals, made orthogonal by Löwdin's method, and our own script averages over energy, so counts and shares are approximate.", "A shell's centre is the mean energy of the middle 80% of its filled states, over all its element's atoms, and its marks are the means around their 10% and 90% points. Its count includes its share of the bonds, so a formally empty shell has one too.", "What a shell has below the lowest energy that is counted, as in the 2s bands of N, O and F, is left out, so its count can be short.", "Energies are from the Fermi level, and states are counted down to −12 eV, or −17 for As 4s. A shell may have gaps between its marks, so its centre is a mean and needn't be a level. Weight in a distant band can pull a mark far out, and the centre too.", "The U lowers the filled states of the shell that it acts on and raises the empty ones, so these figures depend on its size.", "Densities of states are of both spins, and are converged to about 5%, except beside narrow peaks and in dips. Those at the Fermi level are averaged over about 0.1 eV, so beside a steep edge they take in its tail.", "The rest of the states lies in shells that aren't named, such as most elements' outer s, or in no orbital, as between the atoms. Most metals' empty p shells aren't projected on, so their neighbours' counts and shares take in part of that weight.", "The remaining notes are on the crystal's structure and ground state.", "r²SCAN+U can choose the wrong magnetic order, or give one to a crystal that really has none."], "caution": "The crystal's structure or ground state is in some doubt; see the notes after the results.", "structure": {"cell": {"a": 4.797, "c": 8.563}, "sites": [["Cu", "2b", 0, 0, 0], ["Mn", "2c", "1/3", "2/3", 0.25], ["As", "2d", "2/3", "1/3", 0.25], ["O", "12i", 0.0079, 0.3601, 0.6316]], "relaxed_in": "r²SCAN+U (U = 3 eV on Cu and 1.7 eV on Mn)", "starting_structure": "a calculated one from the Alexandria database"}, "values": {"filled_shells": {"Cu 3d": {"electrons_per_atom": 9.0, "centre_eV": -4.84, "lower_mark_eV": -6.6, "upper_mark_eV": -2.6}, "Mn 3d": {"electrons_per_atom": 4.8, "centre_eV": -4.15, "lower_mark_eV": -6.6, "upper_mark_eV": -1.6}, "As 4s": {"electrons_per_atom": 0.6, "centre_eV": -9.67, "lower_mark_eV": -10.1, "upper_mark_eV": -6.5}, "As 4p": {"electrons_per_atom": 1.1, "centre_eV": -5.94, "lower_mark_eV": -7.2, "upper_mark_eV": -3.4}, "O 2p": {"electrons_per_atom": 4.9, "centre_eV": -3.27, "lower_mark_eV": -6.7, "upper_mark_eV": -0.8}}, "states_at_the_fermi_level_per_eV_per_atom": 0.24, "mean_states_per_eV_per_atom_in_ranges_from_the_fermi_level": {"−1.5 to 0 eV": 0.56, "−0.3 to 0 eV": 0.36, "0 to 0.3 eV": 0.22, "0 to 1.5 eV": 0.15}, "shares_at_the_fermi_level_percent": {"O 2p": 67, "Cu 3d": 22, "Mn 3d": 8, "the rest": 3}, "states_at_the_fermi_level_per_eV_per_atom_of_its_element": {"Cu 3d": 0.47, "Mn 3d": 0.17, "As 4s": 0.004, "As 4p": 0.008, "O 2p": 0.25}}, "ground_state": {"method": "r²SCAN+U", "program": "our DFT code", "energy_above_hull_meV_per_atom": 112, "magnetic_order": "ferrimagnetic"}, "notes_on_the_results": {"notes": ["Within 1.5 eV of the Fermi level the density of states, per eV and atom and averaged over about 0.1 eV, is highest (0.76) at −1.35 eV. Within 1.5 eV of the Fermi level it is lowest (0.000) at the upper end of that range.", "The remaining notes are on the crystal's structure and ground state.", "The Cu and Mn ions lie on a symmetry axis and, by a rough count from the net moment, may have their d level partly filled, and no run started from a Jahn–Teller distortion that alternates from ion to ion. So r²SCAN+U could have missed a gap that needs such a distortion, or an order of the orbitals or charges.", "The electrons with a U may settle in several states, and this is the lowest that a search found in this cell.", "The crystal comes out as a metal with its U, which suits insulators: a U favours moments, and an order of charges or orbitals that would open a gap can be missed."]}, "run_times": {"this_property": ["Our DFT code, r²SCAN+U single point with density of states (18 atoms, 324 k-points, 2,048-point k-mesh for the density of states, spin-polarised): 48 s on 16 vCPUs (AMD EPYC)."]}}